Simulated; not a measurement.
{"formula": "Tl2MnZr2S6", "space_group": "C2/m", "property": "orbital make-up of the electronic states", "method": {"name": "r²SCAN+rVV10, with Löwdin's projections of the states", "program": "our DFT code", "known_error": "In our tests on 61 crystals, our DFT code and VASP agreed within 0.05 eV on a centre and 1 point on a share nine times in ten, but another choice of orbitals often changes a share by 10 to 60% of itself, and typically moves a centre by 0.1 eV, or by 0.3 for an early metal's d and 0.7 for a metal's p."}, "notes": ["Our DFT code projects the states on free atoms' orbitals, made orthogonal by Löwdin's method, and our own script averages over energy, so counts and shares are approximate.", "A shell's centre is the mean energy of the middle 80% of its filled states, over all its element's atoms, and its marks are the means around their 10% and 90% points. Its count includes its share of the bonds, so a formally empty shell has one too.", "Energies are from the valence-band top, and states are counted down to −12 eV, or −17 for Tl 6s, Tl 6p, Zr 4d and S 3p. A shell may have gaps between its marks, so its centre is a mean and needn't be a level. Weight in a distant band can pull a mark far out, and the centre too.", "The shares of the highest filled and the lowest empty state are means over any states that are degenerate with them. Those within 0.3 eV can differ, since a flatter band nearby can outweigh that state.", "The rest of the states lies in shells that aren't named, such as most elements' outer s, or in no orbital, as between the atoms. Most metals' empty p shells aren't projected on, so their neighbours' counts and shares take in part of that weight.", "These states are calculated without spin–orbit coupling, which would split Tl 6p.", "The remaining notes are on the crystal's structure and ground state.", "Without a U, the gap in r²SCAN+rVV10 of a compound with moments on an open d shell can be several times too narrow.", "r²SCAN+rVV10 can choose the wrong magnetic order, or give one to a crystal that really has none."], "structure": {"cell": {"a": 6.421, "b": 11.115, "c": 7.802, "beta": 105.65}, "sites": [["Tl", "4g", 0, 0.1653, 0], ["Mn", "2c", 0, 0, 0.5], ["Zr", "4h", 0, 0.3331, 0.5], ["S", "4i", 0.274, 0, 0.3095], ["S", "8j", 0.2324, 0.1684, 0.6921]], "relaxed_in": "r²SCAN+rVV10", "starting_structure": "a calculated one from the Alexandria database"}, "values": {"filled_shells": {"Tl 6s": {"electrons_per_atom": 1.9, "centre_eV": -4.56, "lower_mark_eV": -6.4, "upper_mark_eV": -1.3}, "Tl 6p": {"electrons_per_atom": 0.9, "centre_eV": null, "lower_mark_eV": null, "upper_mark_eV": -1.7}, "Mn 3d": {"electrons_per_atom": 5.3, "centre_eV": -2.66, "lower_mark_eV": -4.0, "upper_mark_eV": -0.6}, "Zr 4d": {"electrons_per_atom": 2.6, "centre_eV": null, "lower_mark_eV": null, "upper_mark_eV": -1.7}, "S 3p": {"electrons_per_atom": 4.7, "centre_eV": -2.8, "lower_mark_eV": -4.6, "upper_mark_eV": -1.1}}, "shares_within_0.3_eV_of_the_valence_band_top_percent": {"S 3p": 54, "Mn 3d": 29, "Zr 4d": 8, "Tl 6p": 3, "Tl 6s": 3, "the rest": 3}, "shares_within_0.3_eV_of_the_conduction_band_bottom_percent": {"Zr 4d": 65, "S 3p": 13, "Mn 3d": 8, "Tl 6p": 6, "the rest": 8}, "shares_of_the_highest_filled_state_percent": {"S 3p": 57, "Mn 3d": 21, "Tl 6s": 9, "Zr 4d": 7, "Tl 6p": 3, "the rest": 3}, "shares_of_the_lowest_empty_state_percent": {"Zr 4d": 64, "Tl 6p": 13, "S 3p": 8, "Mn 3d": 5, "the rest": 11}}, "ground_state": {"method": "r²SCAN+rVV10", "program": "our DFT code", "energy_above_hull_meV_per_atom": 2, "magnetic_order": "antiferromagnetic"}, "notes_on_the_results": {"notes": ["Part of Tl 6p lies far down, among the s bands, which pull its lower mark down to −12.7 eV, and can pull its centre too, which comes out at −5.53 eV, so neither is given as a value.", "Part of Zr 4d lies far down, among the s bands, which pull its lower mark down to −10.7 eV, and can pull its centre too, which comes out at −3.82 eV, so neither is given as a value."]}, "run_times": {"this_property": ["Our DFT code, r²SCAN+rVV10 single point with density of states (22 atoms, 48 k-points, 378-point k-mesh for the density of states, spin-polarised): 5.0 min on 16 vCPUs (Intel Xeon)."]}}